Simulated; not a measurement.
{"formula": "Ti12Al3Sn", "space_group": "Pmmm", "property": "electric field gradients and quadrupole couplings", "method": {"name": "r²SCAN", "program": "dft", "known_error": "In our tests on 74 crystals, none a known magnet or with a U, 83 quadrupole couplings lay typically 10% from the measured ones, but small ones can be far off, and in four salts with nearly degenerate d orbitals Fe's Mössbauer splittings were mostly 1.6 to 3 times too large."}, "notes": ["The gradients are for atoms at rest. Vzz is the tensor's principal value of largest size. A coupling is the size of eQVzz/h, for the isotope's tabulated quadrupole moment Q (Stone, IAEA, INDC(NDS)-0833, 2021). A site's number counts its element's sites in the structure's order.", "Spin–orbit coupling is left out, which can move the gradients at and beside Sn. In our tests it moved some heavy elements' by next to nothing, and Bi's in Bi₂Se₃ by over half.", "The gradients are those of the magnetic state, whose order, uneven filling of the orbitals or slight distortion can give a site a gradient or an asymmetry that the structure's symmetry forbids. Where it makes a site's atoms differ, the largest is given. An NQR line leaves out the hyperfine field of that order, which would split it.", "The remaining notes are on the crystal's structure and ground state.", "r²SCAN can give a metal moments that are too large, or that the real one lacks, and can choose the wrong order."], "caution": "Some of these results are doubtful; see the notes after them.", "values": {"sites": {"Ti1": {"Vzz_1e21_V_per_m2": 1.84, "asymmetry": 0.26, "isotope": "49Ti", "quadrupole_coupling_size_MHz": 11.0, "highest_NQR_line_MHz": 2.34}, "Ti2": {"Vzz_1e21_V_per_m2": -1.24, "asymmetry": 0.71, "isotope": "49Ti", "quadrupole_coupling_size_MHz": 7.4, "highest_NQR_line_MHz": 1.5}, "Ti3": {"Vzz_1e21_V_per_m2": 2.98, "asymmetry": 0.07, "isotope": "49Ti", "quadrupole_coupling_size_MHz": 17.8, "highest_NQR_line_MHz": 3.82}, "Ti4": {"Vzz_1e21_V_per_m2": -1.42, "asymmetry": 0.83, "isotope": "49Ti", "quadrupole_coupling_size_MHz": 8.48, "highest_NQR_line_MHz": 1.68}, "Ti5": {"Vzz_1e21_V_per_m2": 1.41, "asymmetry": 0.39, "isotope": "49Ti", "quadrupole_coupling_size_MHz": 8.41, "highest_NQR_line_MHz": 1.78}, "Al1": {"Vzz_1e21_V_per_m2": -0.35, "asymmetry": 0.65, "Vzz_axis": "along c", "isotope": "27Al", "quadrupole_coupling_size_MHz": 1.26, "highest_NQR_line_MHz": 0.352}, "Al2": {"Vzz_1e21_V_per_m2": -0.04, "asymmetry": 0.78, "Vzz_axis": "along c", "isotope": "27Al", "quadrupole_coupling_size_MHz": 0.15, "highest_NQR_line_MHz": 0.041}, "Sn": {"Vzz_1e21_V_per_m2": 1.71, "asymmetry": 0.27}}}, "structure": {"cell": {"a": 5.187, "b": 5.19, "c": 10.336}, "sites": [["Ti", "2i", 0.2517, 0, 0], ["Ti", "2j", 0.2462, 0, 0.5], ["Ti", "2r", 0, 0.5, 0.1244], ["Ti", "2r", 0, 0.5, 0.3721], ["Ti", "4v", 0.5, 0.2478, 0.2442], ["Al", "1f", 0.5, 0.5, 0], ["Al", "2q", 0, 0, 0.2507], ["Sn", "1h", 0.5, 0.5, 0.5]], "relaxed_in": "r²SCAN", "starting_structure": "a calculated one from the Alexandria database"}, "ground_state": {"method": "r²SCAN", "program": "dft", "energy_above_hull_meV_per_atom": 55, "magnetic_order": "ferromagnetic", "kind_of_order_is_decided_in_this_method": false}, "notes_on_the_results": {"notes": ["By Löwdin's projections, Al1's p orbital along the axis of Vzz holds 0.98 electrons, and the two across it 0.97 each on average; Al2's p orbital along the axis of Vzz holds 0.98 electrons, and the two across it 0.98 each on average. These counts move charge from anions to cations, so they compare only between sites with like neighbours, and to about 0.03 electron. In our tests an imbalance of under 0.2 electron followed the gradient poorly.", "At Ti1, Ti2, Ti3, Ti4, Ti5 and Sn, a coarser mesh of k-points may change the gradient by up to a quarter, or by 0.04 × 10²¹ V/m² where it is small.", "Where the asymmetry is near 1, Vzz's sign and axis say little.", "The remaining notes are on the crystal's structure and ground state.", "The magnetic order is undecided, since the lowest states are too close to rank with confidence."]}, "run_times": {"this_property": ["r²SCAN single point with electric field gradients, 4 runs (16 atoms, spin-polarised): from 27 s (320 k-points) to 3.8 min (648 k-points) on 16 vCPUs, summing to 6.6 min.", "r²SCAN single point, 2 runs (16 atoms, 300 k-points, spin-polarised): 84 s to 2.1 min each on 16 vCPUs (Intel Xeon).", "Together these used 2.7 vCPU-hours."]}}